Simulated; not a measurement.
{"formula": "CaSnO3", "space_group": "Pnma", "property": "relaxed structure and ground state", "method": {"name": "vdW-DF-cx", "program": "VASP 6.6.1", "in_general": "The crystal is relaxed with density functional theory in VASP, a plane-wave PAW code, using vdW-DF-cx, a nonlocal van der Waals functional, with spin. DFT starts from a learned potential's guess (PET-MAD or PET-OMat) where that lies near the starting structure, and from the starting structure too where the guess goes far. A few collinear magnetic orders are tried wherever a moment survives, and the relaxation keeps the starting symmetry unless such an order lowers it. All this is at 0 K, for perfectly ordered crystals, without zero-point energy, spin–orbit coupling or a Hubbard U. VASP gives the energies, forces and stresses, and our own optimiser moves the atoms and the cell, with the stress corrected for the finite cutoff."}, "structure": {"cell": {"a": 5.698, "b": 7.899, "c": 5.513}, "sites": [["Ca", "4c", 0.0557, 0.25, 0.4848], ["Sn", "4a", 0, 0, 0], ["O", "4c", 0.4578, 0.25, 0.6085], ["O", "8d", 0.1998, 0.5567, 0.6958]], "relaxed_in": "vdW-DF-cx", "starting_structure": "a measured one from the Crystallography Open Database", "before_relaxation": {"space_group": "Pnma", "cell": {"a": 5.681, "b": 7.906, "c": 5.532}, "sites": [["Ca", "4c", 0.0509, 0.25, 0.4869], ["Sn", "4a", 0, 0, 0], ["O", "4c", 0.4615, 0.25, 0.5994], ["O", "8d", 0.2019, 0.5514, 0.6992]]}}, "values": {"volume_Å3_per_atom": 12.41, "density_g_per_cm3": 5.54, "formation_energy_eV_per_atom": -2.405, "band_gap_eV": 2.61, "least_direct_gap_eV": 2.73, "magnetic_order": "none"}, "measured": ["Measured at an unlisted temperature: a = 5.681 Å, b = 7.906 Å and c = 5.532 Å (Vegas et al., Acta Crystallographica B, 1986; COD 9015404). The relaxed volume is 0.1% smaller. In the measured cell, the relaxed fractional coordinates put every atom within 0.06 Å of its measured place."], "notes_on_the_results": {"notes": ["Relaxed CaSnO₃: space group Pnma, 20 atoms in the primitive cell, 12.41 Å³ per atom, 5.54 g/cm³", "Neighbours: Ca has 8 O at 2.31 to 2.81 Å [1 more O at 3.32 Å]. Sn has 6 O (2 at 2.07 and 4 at 2.08 Å) [SnO₆ octahedron]. O1 has 2 Sn at 2.08 Å (144° apart) and 2 Ca at 2.31 and 2.39 Å. O2 has 2 Sn at 2.07 and 2.08 Å (146° apart) and 3 Ca (1 at 2.33, 1 at 2.61 and 1 at 2.81 Å). The shortest Ca–Sn distance is 3.21 Å, Ca–Ca 3.85 Å and Sn–Sn 3.95 Å.", "Formation energy: −2.405 eV per atom, from fcc Ca (space group Fm-3m), white Sn (space group I4_1/amd; vdW-DF-cx puts this form 56 meV per atom lower than grey Sn) and O₂ molecules.", "Magnetism: no moments survive from a start with parallel spins.", "Band gap (vdW-DF-cx): 2.61 eV, indirect, from the zone-boundary point k = (0.5, 0, 0.5) to Γ. The least direct gap is 2.73 eV, at Γ. Here k is in the reciprocal axes of the conventional cell."]}, "run_times": {"this_calculation": ["VASP, vdW-DF-cx single point, 2 runs (20 atoms): 2.5 min (90 k-points) and 2.9 min (24 k-points, spin-polarised, light settings) on 32 vCPUs (AMD EPYC).", "The learned potential PET-OMat, finite-difference Hessian to precondition DFT's relaxation (20 atoms): 8 s on 4 vCPUs (Intel Xeon).", "VASP, vdW-DF-cx relaxation (20 atoms, 24 k-points, 3 steps): 3.7 min on 32 vCPUs (AMD EPYC).", "VASP, vdW-DF-cx single point with band energies (20 atoms, 36 k-points, bands at 79 k-points): 5.5 min on 32 vCPUs (AMD EPYC).", "Together these used 7.8 vCPU-hours."]}}